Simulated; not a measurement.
{"formula": "MgCuBi", "space_group": "P6_3mc", "property": "band gap", "method": {"name": "HSE06, without phonons or spin–orbit coupling, but for the values that name the coupling", "program": "dft", "known_error": "In our tests HSE06 closed several narrow gaps, of up to 0.3 eV, and an optical one of 0.75 eV. A zero can also be false where the real crystal has a lower symmetry."}, "caution": "The crystal's structure or ground state is in some doubt; see the notes after the results.", "values": {"band_gap_eV": 0.0, "band_gap_with_spin_orbit_eV": 0.0}, "structure": {"cell": {"a": 4.447, "c": 7.482}, "sites": [["Mg", "2a", 0, 0, 0], ["Cu", "2b", "1/3", "2/3", 0.1183], ["Bi", "2b", "1/3", "2/3", 0.7525]], "relaxed_in": "r²SCAN", "starting_structure": "a calculated one from the Open Quantum Materials Database"}, "ground_state": {"method": "r²SCAN", "program": "dft", "energy_above_hull_meV_per_atom": 108, "band_gap_eV": 0.0, "band_gap_with_spin_orbit_eV": 0.0, "magnetic_order": "none"}, "notes_on_the_results": {"notes": ["When HSE06 is made self-consistent with spin–orbit coupling, there is still no gap.", "The remaining notes are on the crystal's structure and ground state.", "Another structure of this formula, one from the Materials Project in space group F-43m, lies 79 meV per atom below the crystal."]}, "run_times": {"this_property": ["HSE06 single point with band energies (6 atoms, 144 k-points, bands at 1 k-point): 22 s on 16 vCPUs (Intel Xeon).", "r²SCAN+SOC single point with band energies (6 atoms, 320 k-points, with a search for the band edges over many further k-points): 8 s on 16 vCPUs (Intel Xeon).", "HSE06+SOC single point with band energies (6 atoms, 144 k-points, bands at 1 k-point): 3.3 min on 16 vCPUs (Intel Xeon).", "Together these used 60 vCPU-minutes."]}}